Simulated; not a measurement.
{"formula": "Mg2PdIn", "space_group": "P4/mmm", "property": "surface energy and work function", "of": {"face": "(1 0 0)", "termination": "half a plane of PdIn, with 2 Mg at 1.58 Å beneath it as cut"}, "method": {"name": "r²SCAN on a slab", "program": "dft", "known_error": "In our r²SCAN tests, work functions were 0.2 eV too low on average and up to 0.7 (37 faces of 16 crystals), and five elements' mean surface energies within 21% of measurement; compounds' are untested."}, "notes": ["The surface stress is rough: in our test on one face of a metal, it went from 0.8 to 1.9 N/m with the mesh and the thickness.", "The cut leaves half of one plane on each side, and a face that ends in a whole plane can have very different values.", "The slab is bare and stoichiometric. A learned potential (PET-OMat) chose its cut and starting positions, from which r²SCAN relaxed it, with its middle held. A reconstruction may have been missed, and no other thickness was tried."], "values": {"surface_energy_J_per_m2": 1.07, "work_function_eV": 3.92, "tensile_surface_stress_averaged_over_directions_N_per_m": 1.4, "outer_atoms_move_out_from_slab_middle_A": {"Pd": -0.16, "In": 0.15}}, "structure": {"cell": {"a": 3.169, "c": 7.564}, "sites": [["Mg", "2g", 0, 0, 0.2069], ["Pd", "1c", 0.5, 0.5, 0], ["In", "1d", 0.5, 0.5, 0.5]], "relaxed_in": "r²SCAN", "starting_structure": "a calculated one from the Alexandria database", "slab": {"atoms": 40, "thickness_A": 15.8, "surface_cell": {"a": 3.17, "b": 15.13, "gamma": 90.0}}}, "ground_state": {"method": "r²SCAN", "program": "dft", "energy_above_hull_meV_per_atom": 0, "magnetic_order": "none"}, "notes_on_the_results": {"notes": ["Relaxing forms new Pd–In bonds of 2.89 Å.", "The cut breaks 16.7 Mg–In (3.15 Å), 16.7 Mg–Pd (2.73 Å), 8.3 Mg–Mg (3.17 Å), 4.2 In–In (3.17 Å) and 4.2 Pd–Pd (3.17 Å) bonds per nm², for the two new faces together.", "Another cut of this face gives 1.08 J/m²."]}, "run_times": {"this_property": ["The learned potential PET-OMat, first guess at the structure, which DFT may not use (4 atoms): 9 s on 4 vCPUs (AMD EPYC).", "The learned potential PET-OMat, screening and relaxations of candidate slabs, 3 runs (at most 112 atoms): from 33 s (1 face) to 3.1 min (14 faces) on 16 vCPUs (AMD EPYC), summing to 4.6 min.", "r²SCAN relaxation in a fixed cell (8 atoms, 144 k-points, cell with vacuum, 4 steps): 27 s on 4 vCPUs (Intel Xeon).", "r²SCAN relaxation in a fixed cell, 3 runs (cell with vacuum): from 30 s (28 atoms, 48 k-points, 5 steps) to 87 s (40 atoms, 36 k-points, 5 steps) on 16 vCPUs, summing to 2.6 min.", "r²SCAN single point, 4 runs: from 29 s (4 atoms, 2,916 k-points) to 82 s (8 atoms, 1,512 k-points) on 4 vCPUs (Intel Xeon), summing to 3.4 min.", "r²SCAN single point, 3 runs (cell with vacuum): from 53 s to 2.6 min (both of those: 40 atoms, 72 k-points) on 16 vCPUs (Intel Xeon), summing to 4.6 min.", "Together these used 3.4 vCPU-hours.", "These runs were for 4 cuts of its faces together."]}}